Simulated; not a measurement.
{"material": "amorphous SiO₂/largely crystalline HfO₂ with an oxide layer of 50% Ce and 50% Gd", "family": "dipole layers between amorphous silica and largely crystalline hafnia", "design": {"dopant": "Ce", "codopant": "Gd", "share": 50}, "added_cations_1e14_per_cm2": {"Ce": 3.63, "Gd": 3.63}, "method": "Learned potentials made this structure. NEP89 quenched the two films, and PET-MAD relaxed them, and then, with every mass set to 25 u, melted the middle of the stack at 5000 K, held it at 3200 K for 4.5 ps, cooled it to 1400 K in 9 ps and then to 100 K, and relaxed it. r²SCAN in VASP at 420 eV (PAW, Γ point, dipole correction) then relaxed it for up to 12 steps, towards 0.12 eV/Å. Atoms tagged 0 stayed where the potentials put them, and those tagged 2 moved as one body. A threshold shift is the vacuum step of a blank, which is the same stack with a layer of HfO₂, less this stack's. The learned potential is poor for open 4f shells, so it melted Y in place of Gd, and only the DFT relaxation tells the two apart. There Gd is trivalent, with its 4f electrons held in the core, so their levels are left out of the gap. Our DFT code has no PAW file of Eu, Gd or Yb with 4f in the core, so VASP calculated these cells. The undoped ones are our DFT code's.", "check_against_measurements": "This method missed its check: for six elements, differences between mean shifts were 0.32 V off, where 0.25 was allowed and predicting no change gives 0.44. That supports a large change's direction, and not its size. The other quantities are unchecked. No measured shift was compared for Ce. Measured with Gd alone, in other stacks: about −0.35 V from a cap of unknown dose, though +0.11 V without the gate's silicon overlayer (Caraveo-Frescas et al., Applied Physics Letters, 2012).", "limits": "There is no silicon channel, gate metal or fixed charge, and the layer was put at the interface by hand. The potentials have no explicit long-range electrostatics. PET-MAD's energies favour large dipoles more than r²SCAN's do, so it probably exaggerates differences between layers. The slab's free faces can set its gap. The melt's height is fixed by an assumed volume for each oxide, which the added thickness mostly repeats.", "note": "This is one small glass. Its step scatters from glass to glass by 0.6 to 1.2 V, depending on the layer, so only the mean of many is a prediction. A state's shares are of its weight inside VASP's PAW spheres, and another division would give other shares.", "zero_of_the_shifts": "The blank only adds HfO₂ to HfO₂, which should shift nothing, yet its vacuum step lies 0.26 ± 0.05 V from that of the stack with no layer, for an unknown cause. So the zero of these shifts is unsure by about that much, and those from the blank were mostly more negative than the measured ones.", "threshold_shift_of_all_cells_V": {"mean": -0.372, "standard_error": 0.061, "cells": 125, "mean_from_the_stack_with_no_layer": -0.116}, "r2SCAN": {"vacuum_step_hafnia_less_silica_eV": -0.724, "slab_gap_eV": 1.549, "highest_filled_state_shares": {"O": 0.95, "Si": 0.0, "Hf": 0.05, "Gd": 0.0, "Ce": 0.0}, "lowest_empty_state_shares": {"O": 0.01, "Si": 0.0, "Hf": 0.0, "Gd": 0.0, "Ce": 0.99}, "threshold_shift_V": -0.658, "largest_force_left_eV_per_angstrom": 0.113, "dopants": {"Ce": {"effective_coordination_number": 4.45, "oxygen_bond_angstrom": 2.2, "share_of_its_oxygens_on_Si": 0.39, "share_of_its_oxygens_on_Hf": 0.5}, "Gd": {"effective_coordination_number": 5.01, "oxygen_bond_angstrom": 2.256, "share_of_its_oxygens_on_Si": 0.6, "share_of_its_oxygens_on_Hf": 0.45}}, "Si_O_Si_bridges": 40, "oxygens_on_one_Si": 16, "O_O_bonds": 0}, "structure_from_the_learned_potentials": {"cell_angstrom": [10.5, 10.5, 30.0], "elements": "O O O O O O O O Si O Si O O O Si O Si O O Si O Si O O Si Si Si O O O Si O O O Si O Si O O O Si O O O O O O O O Si Si Si Si O Si O O O O Si O O Si O Si O Si O O O Si Si Hf O O Hf Hf O O O O Hf O O O O O Hf O Hf O O O O Hf O O Hf O Hf O Hf O O O O O O Hf O O O O Hf Hf Hf O Hf O O Hf O O O Hf O Hf O O O Hf Hf O O Hf O Hf O O O Hf O Hf O O Gd O O O Ce O Gd O O Ce O Ce O O O O O O Ce Gd Gd", "tags": "0010101011011011001010000001111001010101011010001010001011110011101010112121222212122121111211212112121222112222121121221121221221221121111212111111111111111111111111", "positions_angstrom": [[5.346, 7.885, 5.768], [6.791, 5.822, 6.169], [2.797, 7.348, 14.629], [0.037, 2.566, 6.984], [5.781, 5.364, 12.305], [3.437, 4.273, 8.403], [8.33, 0.731, 12.73], [1.665, 0.792, 6.016], [2.761, 7.398, 10.832], [10.269, 2.565, 11.563], [1.586, 2.216, 6.778], [7.165, 4.78, 10.087], [7.956, 8.651, 12.531], [2.336, 8.826, 7.515], [7.285, 10.149, 9.584], [2.429, 3.325, 12.852], [7.77, 0.373, 6.617], [4.191, 5.452, 6.145], [8.309, 4.274, 12.328], [1.474, 7.513, 7.991], [4.165, 2.205, 9.91], [8.383, 5.905, 6.438], [7.542, 0.557, 8.212], [5.347, 9.317, 7.965], [9.937, 8.491, 6.228], [5.214, 8.133, 9.079], [2.143, 9.734, 6.153], [0.49, 4.977, 12.306], [6.664, 8.606, 9.718], [4.192, 7.877, 10.255], [0.422, 9.918, 17.058], [5.153, 6.782, 8.164], [8.458, 3.424, 8.304], [2.394, 10.447, 13.612], [2.932, 2.97, 9.218], [4.843, 9.059, 13.364], [5.375, 6.476, 6.567], [4.522, 2.077, 19.399], [8.534, 5.994, 8.063], [9.506, 7.2, 14.073], [9.028, 3.075, 6.806], [8.835, 1.8, 16.414], [9.777, 4.82, 10.146], [8.937, 9.77, 6.318], [1.421, 8.936, 17.953], [9.098, 7.178, 5.692], [3.725, 9.862, 5.712], [1.899, 6.135, 7.211], [8.691, 10.021, 10.374], [8.52, 4.809, 9.174], [8.917, 9.928, 11.992], [2.922, 4.879, 6.972], [5.168, 9.394, 6.336], [10.449, 7.977, 7.683], [10.127, 2.193, 17.277], [0.84, 8.941, 5.449], [6.24, 0.574, 10.402], [2.0, 3.702, 10.336], [5.762, 4.023, 17.23], [3.578, 9.838, 12.728], [6.382, 10.398, 5.903], [2.355, 1.893, 8.165], [8.062, 7.923, 14.016], [4.377, 0.672, 12.063], [9.774, 4.091, 11.611], [8.192, 1.866, 6.109], [5.196, 1.64, 10.986], [2.261, 3.598, 6.18], [1.706, 7.341, 9.607], [8.988, 4.465, 5.954], [2.005, 4.447, 11.809], [6.776, 4.342, 11.629], [3.948, 2.415, 24.126], [9.36, 0.504, 20.586], [2.659, 4.168, 24.496], [6.562, 5.95, 16.575], [1.283, 4.167, 23.026], [0.16, 9.417, 22.729], [7.94, 5.91, 22.535], [7.935, 9.412, 22.534], [7.044, 9.295, 18.997], [3.945, 9.415, 24.126], [6.772, 7.59, 20.898], [5.414, 5.916, 22.728], [5.099, 7.665, 24.547], [6.815, 4.144, 20.854], [2.687, 9.415, 22.543], [5.618, 3.943, 19.235], [9.358, 4.094, 20.744], [0.287, 4.198, 19.183], [7.856, 4.469, 15.835], [7.905, 7.664, 24.487], [6.776, 0.655, 20.859], [6.434, 0.493, 17.092], [1.282, 7.668, 23.028], [10.464, 9.785, 12.415], [2.654, 0.665, 24.497], [5.451, 7.744, 19.273], [1.443, 7.638, 20.889], [3.95, 5.915, 24.124], [0.718, 0.995, 17.213], [6.534, 4.166, 23.021], [8.278, 7.196, 16.81], [10.345, 7.668, 24.551], [5.101, 4.166, 24.548], [2.657, 7.668, 24.499], [9.432, 9.492, 17.682], [1.52, 4.267, 20.924], [9.193, 9.415, 24.118], [2.69, 5.919, 22.542], [0.163, 2.417, 22.73], [5.409, 9.417, 22.731], [6.872, 6.912, 14.477], [9.195, 2.416, 24.119], [8.343, 9.349, 20.545], [5.849, 0.606, 19.031], [5.096, 0.666, 24.55], [8.409, 2.275, 20.448], [7.903, 0.668, 24.483], [10.344, 0.666, 24.547], [7.503, 9.104, 16.936], [7.055, 2.402, 18.853], [7.906, 4.168, 24.496], [0.696, 6.349, 16.128], [6.526, 0.667, 23.018], [7.937, 2.424, 22.535], [6.99, 2.533, 16.419], [0.166, 5.918, 22.734], [10.348, 4.164, 24.549], [1.874, 0.773, 20.816], [1.28, 0.667, 23.025], [9.195, 5.914, 24.121], [9.252, 7.63, 20.12], [6.561, 5.893, 18.874], [6.529, 7.667, 23.017], [9.215, 5.434, 18.665], [2.762, 6.028, 20.329], [3.987, 7.637, 20.664], [0.455, 9.539, 15.515], [2.688, 2.413, 22.544], [8.142, 5.825, 20.346], [5.411, 2.417, 22.73], [2.796, 2.609, 20.365], [9.714, 2.414, 18.847], [2.62, 8.604, 11.949], [0.955, 8.386, 13.878], [6.235, 1.992, 14.77], [2.797, 5.963, 11.647], [1.422, 5.908, 18.755], [0.779, 1.622, 13.205], [4.441, 9.649, 19.13], [6.502, 0.272, 13.654], [4.725, 5.878, 15.657], [5.832, 7.91, 17.164], [9.86, 4.939, 15.178], [3.951, 6.439, 18.503], [2.482, 9.351, 20.161], [0.128, 3.719, 16.959], [4.018, 4.389, 20.362], [10.449, 2.993, 14.387], [1.853, 2.964, 18.774], [7.718, 9.296, 14.933], [6.066, 2.826, 11.654], [2.873, 6.622, 16.615], [10.172, 7.269, 18.059], [4.822, 6.741, 13.649]]}, "structure_after_r2SCAN": {"cell_angstrom": [10.5, 10.5, 30.0], "elements": "O O O O O O O O Si O Si O O O Si O Si O O Si O Si O O Si Si Si O O O Si O O O Si O Si O O O Si O O O O O O O O Si Si Si Si O Si O O O O Si O O Si O Si O Si O O O Si Si Hf O O Hf Hf O O O O Hf O O O O O Hf O Hf O O O O Hf O O Hf O Hf O Hf O O O O O O Hf O O O O Hf Hf Hf O Hf O O Hf O O O Hf O Hf O O O Hf Hf O O Hf O Hf O O O Hf O Hf O O Gd O O O Ce O Gd O O Ce O Ce O O O O O O Ce Gd Gd", "tags": "0010101011011011001010000001111001010101011010001010001011110011101010112121222212122121111211212112121222112222121121221121221221221121111212111111111111111111111111", "positions_angstrom": [[5.346, 7.885, 5.768], [6.791, 5.822, 6.169], [2.819, 7.428, 14.682], [0.037, 2.566, 6.984], [5.81, 5.388, 12.342], [3.437, 4.273, 8.403], [8.032, 0.823, 12.765], [1.665, 0.792, 6.016], [2.762, 7.438, 10.833], [10.287, 2.584, 11.684], [1.586, 2.216, 6.778], [7.165, 4.804, 10.087], [7.983, 8.704, 12.658], [2.336, 8.826, 7.515], [7.27, 10.173, 9.605], [2.468, 3.406, 12.852], [7.77, 0.373, 6.617], [4.191, 5.452, 6.145], [8.306, 4.287, 12.332], [1.474, 7.513, 7.991], [4.12, 2.202, 9.96], [8.383, 5.905, 6.438], [7.542, 0.557, 8.212], [5.347, 9.317, 7.965], [9.937, 8.491, 6.228], [5.214, 8.133, 9.079], [2.143, 9.734, 6.153], [0.502, 5.033, 12.274], [6.668, 8.615, 9.722], [4.199, 7.886, 10.261], [0.52, 10.045, 17.198], [5.153, 6.782, 8.164], [8.458, 3.424, 8.304], [2.406, 10.508, 13.621], [2.932, 2.97, 9.218], [4.814, 9.097, 13.424], [5.375, 6.476, 6.567], [4.615, 2.183, 19.596], [8.534, 5.994, 8.063], [9.529, 7.303, 14.244], [9.028, 3.075, 6.806], [8.877, 1.98, 16.498], [9.777, 4.778, 10.148], [8.937, 9.77, 6.318], [1.526, 9.106, 18.124], [9.098, 7.178, 5.692], [3.725, 9.862, 5.712], [1.899, 6.135, 7.211], [8.638, 10.101, 10.477], [8.52, 4.809, 9.174], [8.796, 10.073, 12.11], [2.922, 4.879, 6.972], [5.168, 9.394, 6.336], [10.449, 7.977, 7.683], [10.162, 2.33, 17.398], [0.84, 8.941, 5.449], [6.157, 0.588, 10.319], [1.993, 3.721, 10.332], [5.793, 4.178, 17.414], [3.584, 9.88, 12.733], [6.382, 10.398, 5.903], [2.355, 1.893, 8.165], [8.08, 8.024, 14.156], [4.396, 0.717, 12.119], [9.776, 4.116, 11.645], [8.192, 1.866, 6.109], [5.201, 1.659, 11.003], [2.261, 3.598, 6.18], [1.709, 7.368, 9.607], [8.988, 4.465, 5.954], [2.007, 4.504, 11.782], [6.783, 4.363, 11.632], [4.068, 2.539, 24.27], [9.44, 0.627, 20.725], [2.779, 4.292, 24.64], [6.59, 6.09, 16.77], [1.402, 4.291, 23.171], [0.28, 9.542, 22.874], [8.06, 6.034, 22.68], [8.055, 9.536, 22.679], [7.137, 9.426, 19.139], [4.065, 9.539, 24.271], [6.865, 7.731, 21.052], [5.533, 6.04, 22.873], [5.219, 7.789, 24.692], [6.905, 4.265, 21.004], [2.806, 9.54, 22.688], [5.703, 4.042, 19.408], [9.444, 4.193, 20.904], [0.367, 4.29, 19.36], [7.873, 4.609, 16.041], [8.024, 7.788, 24.632], [6.876, 0.774, 20.997], [6.514, 0.599, 17.227], [1.402, 7.792, 23.172], [10.343, 10.058, 12.616], [2.774, 0.79, 24.642], [5.54, 7.887, 19.446], [1.539, 7.752, 21.029], [4.07, 6.039, 24.268], [0.761, 1.141, 17.268], [6.654, 4.291, 23.166], [8.333, 7.307, 16.973], [10.465, 7.792, 24.696], [5.221, 4.29, 24.693], [2.776, 7.792, 24.644], [9.516, 9.634, 17.785], [1.618, 4.388, 21.077], [9.313, 9.539, 24.263], [2.81, 6.043, 22.687], [0.283, 2.542, 22.874], [5.529, 9.542, 22.876], [6.904, 7.0, 14.62], [9.315, 2.54, 24.264], [8.418, 9.48, 20.702], [5.942, 0.722, 19.176], [5.216, 0.791, 24.695], [8.49, 2.387, 20.596], [8.023, 0.792, 24.628], [10.463, 0.79, 24.692], [7.586, 9.221, 17.096], [7.12, 2.517, 18.978], [8.026, 4.293, 24.641], [0.776, 6.45, 16.28], [6.646, 0.791, 23.163], [8.057, 2.548, 22.68], [7.02, 2.691, 16.616], [0.286, 6.042, 22.879], [10.468, 4.289, 24.694], [1.993, 0.896, 20.997], [1.4, 0.791, 23.17], [9.315, 6.038, 24.266], [9.317, 7.75, 20.296], [6.605, 6.027, 19.041], [6.649, 7.791, 23.162], [9.274, 5.533, 18.843], [2.833, 6.163, 20.476], [4.096, 7.757, 20.846], [0.622, 9.588, 15.675], [2.808, 2.537, 22.689], [8.222, 5.942, 20.51], [5.53, 2.542, 22.875], [2.886, 2.737, 20.529], [9.743, 2.534, 18.964], [2.611, 8.684, 11.921], [0.953, 8.504, 13.932], [6.174, 2.211, 15.001], [2.796, 6.01, 11.644], [1.483, 5.983, 18.929], [0.876, 1.776, 13.334], [4.549, 9.77, 19.278], [6.373, 0.399, 13.965], [4.755, 6.044, 15.827], [5.913, 8.047, 17.323], [9.873, 5.086, 15.395], [3.944, 6.715, 18.65], [2.603, 9.476, 20.331], [0.197, 3.85, 17.106], [4.08, 4.539, 20.431], [10.519, 3.221, 14.464], [1.882, 3.003, 18.966], [7.762, 9.39, 15.086], [6.062, 2.863, 11.639], [2.943, 6.866, 16.72], [10.258, 7.388, 18.246], [4.876, 6.777, 13.719]]}, "run_times": ["melt and quench of 2 cells with the learned potential PET-MAD, 64 runs (166 atoms): 2,301 to 6,951 s each on 4 vCPUs (AMD EPYC, Intel Xeon).", "r²SCAN relaxation in VASP, 128 runs (166 atoms): 1,410 to 22,341 s each on 16 vCPUs (AMD EPYC, Intel Xeon).", "HSE06 single point in VASP, 4 runs (166 atoms): 1,555 to 2,785 s each on 16 vCPUs (AMD EPYC, Intel Xeon)."]}